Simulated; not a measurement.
{"formula": "Pt6Zn8Al", "space_group": "R-3", "property": "electric field gradients and quadrupole couplings", "method": {"name": "r²SCAN", "program": "dft", "known_error": "These runs use's own PAW data, which differ from the ground state's."}, "notes": ["The gradients are for atoms at rest. Vzz is the tensor's principal value of largest size. A coupling is the size of eQVzz/h, for the isotope's tabulated quadrupole moment Q (Stone, IAEA, INDC(NDS)-0833, 2021). A site's number counts its element's sites in the structure's order.", "Spin–orbit coupling is left out, which can move the gradients at and beside Pt. In our tests it moved some heavy elements' by next to nothing, and Bi's in Bi₂Se₃ by over half.", "We haven't compared a gradient at Pt with measurement, so the known error doesn't cover it."], "caution": "Some of these results are doubtful; see the notes after them.", "values": {"sites": {"Pt": {"Vzz_1e21_V_per_m2": 4.42, "asymmetry": 0.43, "Vzz_axis": "at right angles to c"}, "Zn1": {"Vzz_1e21_V_per_m2": 7.17, "asymmetry": 0.0, "isotope": "67Zn", "quadrupole_coupling_size_MHz": 21.2, "highest_NQR_line_MHz": 6.35}, "Zn2": {"Vzz_1e21_V_per_m2": -4.4, "asymmetry": 0.17, "isotope": "67Zn", "quadrupole_coupling_size_MHz": 13.0, "highest_NQR_line_MHz": 3.87}, "Al": {"Vzz_1e21_V_per_m2": 4.03, "asymmetry": 0.0, "isotope": "27Al", "quadrupole_coupling_size_MHz": 14.3, "highest_NQR_line_MHz": 4.28}}}, "structure": {"cell": {"a": 7.319, "c": 15.543}, "sites": [["Pt", "18f", 0.0008, 0.3297, 0.0514], ["Zn", "6c", 0, 0, 0.3321], ["Zn", "18f", -0.0004, 0.3341, 0.8799], ["Al", "3a", 0, 0, 0]], "relaxed_in": "r²SCAN", "starting_structure": "a calculated one from the Alexandria database"}, "ground_state": {"method": "r²SCAN", "program": "dft", "energy_above_hull_meV_per_atom": 92, "magnetic_order": "none"}, "notes_on_the_results": {"notes": ["By Löwdin's projections in the DFT code, Pt's d orbitals hold 9.35 electrons, and dxy + dx²−y² − (dxz + dyz)/2 − dz² is +0.03, with z along the axis of Vzz. These counts move charge from anions to cations, so they compare only between sites with like neighbours, and to about 0.03 electron. A positive imbalance makes Vzz more positive, but uneven p orbitals, which aren't counted, often outweigh it.", "The gradient at Pt is what is left of large parts that cancel.", "At Zn1, Zn2 and Al, a coarser mesh of k-points may change the gradient by up to a quarter, or by 0.04 × 10²¹ V/m² where it is small."]}, "run_times": {"this_property": ["r²SCAN single point with electric field gradients (15 atoms, 784 k-points): 2.0 min on 4 vCPUs (Intel Xeon).", "r²SCAN single point with electric field gradients on a coarser k-mesh as a check (15 atoms, 448 k-points): 43 s on 4 vCPUs (Intel Xeon).", "r²SCAN single point (15 atoms, 448 k-points): 15 s on 16 vCPUs (AMD EPYC).", "Together these used 15 vCPU-minutes."]}}